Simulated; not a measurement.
{"formula": "Ag3NbSe2S2", "space_group": "Cmm2", "property": "point defect", "of": {"defect": "Nb vacancy"}, "method": {"name": "DD-RSH-CAM supercell at one k-point, with the atoms held where r²SCAN+rVV10 left them after a search in PBEsol, and corrected for its size", "program": "VASP 6.6.1, with our DFT code for the band gap and the permittivities, and pydefect 0.10.1 for the correction"}, "notes": ["Charges from +3 to −5 were calculated, in a supercell of 48 atoms whose images lie 10.7 Å apart. There, at one mean-value k-point, away from Γ, VASP relaxed 67 defect structures with PBEsol, and then, with r²SCAN+rVV10, the best at each charge that the defect held. A relaxation stops, often at its first step in the second functional, once it is predicted to gain under 4 meV more in the first or 8 meV in the second, and that gain is counted. One that runs out of steps may have up to 50 meV left. The size correction (after Kumagai and Oba) uses a static permittivity of 5.5 to 5.7 by axis.", "The remaining notes are on the crystal's structure and ground state.", "r²SCAN+rVV10 puts Cu's and Ag's filled d levels too high, so such a compound's gap is typically 0.6 to 1.1 eV too narrow, and can close."], "caution": "Some of these results are doubtful; see the notes after them.", "values": {"host_band_gap_eV": 2.98, "stable_charges": null, "transition_levels": [{"charges": "+1/0", "above_valence_band_eV": 0.93, "below_conduction_band_eV": 2.05}, {"charges": "0/-1", "above_valence_band_eV": 1.47, "below_conduction_band_eV": 1.5}, {"charges": "-1/-3", "above_valence_band_eV": null, "below_conduction_band_eV": null}, {"charges": "-3/-4", "above_valence_band_eV": null, "below_conduction_band_eV": null}]}, "structure": {"cell": {"a": 8.347, "b": 8.773, "c": 6.051}, "sites": [["Ag", "2a", 0, 0, 0], ["Ag", "4c", 0.25, 0.25, 0.4981], ["Nb", "2a", 0, 0, 0.4995], ["Se", "4d", 0.2452, 0, 0.7348], ["S", "4e", 0, 0.2163, 0.2748]], "relaxed_in": "r²SCAN+rVV10", "starting_structure": "a calculated one from the Open Quantum Materials Database"}, "ground_state": {"method": "r²SCAN+rVV10", "program": "our DFT code", "energy_above_hull_meV_per_atom": 60, "magnetic_order": "none"}, "notes_on_the_results": {"notes": ["VASP then ran DD-RSH-CAM on eight of the defect's structures and on the perfect cell, with the atoms held. Those are the states that were stable in r²SCAN or might become so, and the hybrid hasn't tested any other charge. The valence-band top is the perfect cell's highest level, moved by r²SCAN's step from its k-point to the true top, and the gap of 3.0 eV is DD-RSH-CAM's by our DFT code. DD-RSH-CAM's share of exact exchange falls from 100% at short range to 19% at long range, which is the inverse of the crystal's electronic permittivity, and is half way between at 0.4 Å. Where a band edge is made of d levels whose shell isn't full, DD-RSH-CAM's gap can be far too wide: by 1 to 3 eV in the monoxides from MnO to NiO (Liu et al., 2020, J. Phys.: Condens. Matter 32, 015502). In our tests it is 0.7 eV too wide in TiO₂, whose shell is empty, and in LiCoO₂, whose cobalt has no moment, it is 6.5 eV where HSE06 gives 4.2.", "The study in r²SCAN has these doubts. The closed shell at a charge of −3 came out unstable beside a stable open one, from whose structure it wasn't started. So a lower form or spin of it may have been missed, and its energy and levels aren't settled. With the Fermi level at the conduction-band bottom, Ag on Nb's site and a distant vacancy of Ag together cost 0.9 eV less, so there this vacancy may turn into such a pair. The closed shell at a charge of −5 didn't come out stable, but may be, since in r²SCAN the size correction and the valence-band top's move to HSE06's come to over two thirds of its level's height. The hybrid ran only on its structures, so a level beside a charge of −3 isn't settled here either.", "As the Fermi level rises through the gap, the defect's charge seems to go from +1 to 0, then −1, then −3, then −4. (+1/0) lies 0.93 eV above the valence-band top and 2.05 eV below the conduction-band bottom. (0/−1) lies 1.47 eV above the valence-band top and 1.50 eV below the conduction-band bottom. (−1/−3) isn't settled, and came out 2.79 eV above the valence-band top and 0.19 eV below the conduction-band bottom. It takes more than one electron at once, but there the charge −2 lies 0.04 eV higher, so near that a negative U isn't shown. (−3/−4) isn't settled, and came out 2.97 eV above the valence-band top and 0.00 eV below the conduction-band bottom.", "Counting from the valence-band top, the study from r²SCAN+rVV10's energies, in HSE06's gap of 2.3 eV, has (+1/0) at 0.26 eV; (0/−1) at 0.99 eV; (−1/−2) unsettled at 1.77 eV; (−2/−4) unsettled at 2.01 eV. That puts (+1/0) 2.02 eV and (0/−1) 1.30 eV below HSE06's conduction-band bottom. That study's energy at a charge of −2 isn't plain r²SCAN's, whose self-interaction tends to spread a carrier. The trapped hole's energy is taken from its orbital, as calculated in the same structure without that carrier. Not all of that study's levels are settled.", "At a charge of −4, with one unpaired electron and 64% of the atoms' spin on two S, one Ag, one Nb and one Se, one Ag atom nearby moves 1.0 Å towards the site, and then has 1 S at 2.42 Å and 1 Se at 2.53 Å, while 5 other Ag atoms move 0.8 to 0.9 Å towards the site. At a charge of −3, one S atom nearby moves 1.1 Å away from the site, and then has 3 Ag at 2.46 Å, while one other S atom moves 1.0 Å towards the site, and one S and one Se have formed a bond of 2.31 Å. At a charge of −1, one Se atom nearby moves 1.8 Å towards the site, and then has 2 S at 2.22 Å, while one other Se atom moves 1.3 Å away from the site. At a charge of 0, with one unpaired electron and 57% of the atoms' spin on one Se, one Se atom nearby moves 1.8 Å towards the site, and then has 2 S at 2.22 Å, while one other Se atom moves 1.1 Å away from the site. At a charge of +1, one Se atom nearby moves 2.3 Å, into the empty site, and then has 2 S at 2.20 Å and 1 Se at 2.35 Å.", "At a charge of 0, DD-RSH-CAM leaves a force of 0.9 eV/Å, net of any in the perfect cell, on an atom, so that state might gain up to some tenths of an eV by relaxing. With self-interaction taken out, the study in r²SCAN traps a hole 2.24 eV from the valence-band top, at a charge of −2. Methods can differ by half an eV or more on such a carrier, even on one structure.", "At a charge of −3 or above, the vacancy's holes can bond the anions around it in many ways. So further starting structures brought those anions together, or moved one towards the empty site. The most promising new structures, if any, were also relaxed in r²SCAN+rVV10, and count where it finds them clearly lower. A still lower one isn't ruled out. That near the conduction-band bottom, and at so high a charge, (−1/−3) and (−3/−4) may not lie in the gap at all, given the error of the correction for the cell's size.", "At a charge of +1 it has in effect become Se on Nb's site beside a vacancy of Se. No barrier to that change was calculated, so a plain vacancy may persist, with other levels. Only the nearest neighbours are listed, so longer bonds may be left out."], "on_the_method": {"known_error": "This sort of defect wasn't checked systematically, but donors' levels deeper than 0.1 eV were 0.4 eV from measured ones on average, and anion vacancies' 0.2 eV."}}, "run_times": {"this_property": ["Our DFT code, r²SCAN DFPT permittivity and Born charges with their ground state (8 atoms, 105 k-points, further k-points of its own for the field's response): 22 s on 16 vCPUs (AMD EPYC).", "Our DFT code, RPA@r²SCAN dielectric matrix at one q-point with its ground state (8 atoms, 2 k-points, 924 empty bands, 150 eV screening cutoff): 9 s on 16 vCPUs (AMD EPYC).", "Our DFT code, DD-RSH-CAM single point (8 atoms, 54 k-points): 78 s on 16 vCPUs (Intel Xeon).", "Our DFT code, DD-RSH-CAM's screened stand-in single point with band energies (8 atoms, 54 k-points, bands at 4 k-points): 62 s on 16 vCPUs (AMD EPYC).", "Our DFT code, r²SCAN single point, 2 runs (8 atoms): 8 s (48 k-points) and 15 s (180 k-points) on 4 vCPUs (AMD EPYC).", "Our DFT code, r²SCAN single point with band energies, 3 runs (8 atoms, 48 k-points): from 15 s (bands at 7 k-points) to 20 s (bands at 70 k-points) on 4 vCPUs (AMD EPYC), summing to 52 s.", "Our DFT code, HSE06 single point with band energies (8 atoms, 54 k-points, bands at 4 k-points): 70 s on 16 vCPUs (AMD EPYC).", "Our DFT code, r²SCAN single point with band energies (8 atoms, 108 k-points, bands at 4 k-points): 11 s on 4 vCPUs (AMD EPYC).", "Our DFT code, r²SCAN DFPT Γ-point phonons, permittivity and Born charges with their ground state (8 atoms, 105 k-points, further k-points of its own for the field's response): 35 s on 16 vCPUs (AMD EPYC).", "pydefect, finite-size charge corrections, 95 runs: 2 to 3 s each on 4 vCPUs, summing to 3.4 min.", "Its runs, timed or not, include those on the perfect crystal, and the semilocal search for the defect's structures."]}}